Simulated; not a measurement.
{"formula": "Sc4BiSbSe2", "space_group": "P2/m", "property": "orbital make-up of the electronic states", "method": {"name": "r²SCAN, with Löwdin's projections of the states", "program": "our DFT code", "known_error": "In our tests on 61 crystals, our DFT code and VASP agreed within 0.05 eV on a centre and 1 point on a share nine times in ten, but another choice of orbitals often changes a share by 10 to 60% of itself, and typically moves a centre by 0.1 eV, or by 0.3 for an early metal's d and 0.7 for a metal's p."}, "notes": ["Our DFT code projects the states on free atoms' orbitals, made orthogonal by Löwdin's method, and our own script averages over energy, so counts and shares are approximate.", "A shell's centre is the mean energy of the middle 80% of its filled states, over all its element's atoms, and its marks are the means around their 10% and 90% points. Its count includes its share of the bonds, so a formally empty shell has one too.", "Energies are from the Fermi level, and states are counted down to −17 eV. A shell may have gaps between its marks, so its centre is a mean and needn't be a level. Weight in a distant band can pull a mark far out, and the centre too.", "Densities of states are of both spins, and are converged to about 5%, except beside narrow peaks and in dips. Those at the Fermi level are averaged over about 0.1 eV, so beside a steep edge they take in its tail.", "The rest of the states lies in shells that aren't named, such as most elements' outer s, or in no orbital, as between the atoms. Most metals' empty p shells aren't projected on, so their neighbours' counts and shares take in part of that weight.", "The d shell of Sc is wide enough to take in part of the neighbours' states, so its weight in the filled states and at the Fermi level can be too high.", "These states are calculated without spin–orbit coupling, which would split Bi 6p, Sb 5p and Se 4p."], "values": {"filled_shells": {"Sc 3d": {"electrons_per_atom": 1.9, "centre_eV": -2.83, "lower_mark_eV": -7.5, "upper_mark_eV": -0.3}, "Bi 6s": {"electrons_per_atom": 1.7, "centre_eV": -11.52, "lower_mark_eV": -11.8, "upper_mark_eV": -10.2}, "Bi 6p": {"electrons_per_atom": 4.0, "centre_eV": -2.83, "lower_mark_eV": -4.9, "upper_mark_eV": -1.5}, "Sb 5s": {"electrons_per_atom": 1.6, "centre_eV": -9.97, "lower_mark_eV": -10.3, "upper_mark_eV": -8.6}, "Sb 5p": {"electrons_per_atom": 4.0, "centre_eV": -3.02, "lower_mark_eV": -4.9, "upper_mark_eV": -1.7}, "Se 4p": {"electrons_per_atom": 4.8, "centre_eV": -5.12, "lower_mark_eV": -6.2, "upper_mark_eV": -3.7}}, "states_at_the_fermi_level_per_eV_per_atom": 0.5, "mean_states_per_eV_per_atom_in_ranges_from_the_fermi_level": {"−1.5 to 0 eV": 0.26, "−0.3 to 0 eV": 0.44, "0 to 0.3 eV": 0.54, "0 to 1.5 eV": 1.18}, "shares_at_the_fermi_level_percent": {"Sc 3d": 84, "Bi 6p": 3, "Se 4p": 3, "Sb 5p": 2, "the rest": 7}, "states_at_the_fermi_level_per_eV_per_atom_of_its_element": {"Sc 3d": 0.84, "Bi 6s": 0.004, "Bi 6p": 0.13, "Sb 5s": 0.005, "Sb 5p": 0.098, "Se 4p": 0.051}}, "structure": {"cell": {"a": 6.968, "b": 4.013, "c": 7.033, "beta": 109.26}, "sites": [["Sc", "2m", 0.249, 0, 0.7342], ["Sc", "2n", 0.2621, 0.5, 0.2704], ["Bi", "1a", 0, 0, 0], ["Sb", "1e", 0.5, 0.5, 0], ["Se", "1f", 0, 0.5, 0.5], ["Se", "1g", 0.5, 0, 0.5]], "relaxed_in": "r²SCAN", "starting_structure": "a calculated one from the Alexandria database"}, "ground_state": {"method": "r²SCAN", "program": "our DFT code", "energy_above_hull_meV_per_atom": 47, "magnetic_order": "none"}, "notes_on_the_results": {"notes": ["Within 1.5 eV of the Fermi level the density of states, per eV and atom and averaged over about 0.1 eV, is highest (2.68) at the upper end of that range. Within 1.5 eV of the Fermi level it is lowest (0.13) at −0.85 eV."]}, "run_times": {"this_property": ["Our DFT code, r²SCAN single point with density of states (8 atoms, 324 k-points, 1,600-point k-mesh for the density of states): 35 s on 16 vCPUs (AMD EPYC)."]}}